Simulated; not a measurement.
{"formula": "Ag2InGaTe4", "space_group": "I-4", "property": "Raman spectrum", "method": {"name": "harmonic modes at Γ, from force constants by displacements in r²SCAN+rVV10, and Born charges and Raman tensors by perturbation theory in r²SCAN, with Placzek's formula for a powder's areas at 532 nm and 300 K, off resonance", "program": "The DFT code, with our own scripts for the modes, their symmetries and their areas", "known_error": "In our tests on 40 insulators, half of 110 measured Raman lines were met within 1.4%, and nine in ten within 7%."}, "notes": ["Strongest means of largest area. Widths aren't calculated, and a narrow line may stand taller.", "Only a few kinds of bond are examined in naming a mode's motion, so it may also stretch others.", "Stability away from Γ wasn't calculated.", "The values leave out spin–orbit coupling.", "The remaining notes are on the crystal's structure and ground state.", "r²SCAN+rVV10 puts Cu's and Ag's filled d levels too high, so such a compound's gap is typically 0.6 to 1.1 eV too narrow, and can close.", "With spin–orbit coupling a gap in r²SCAN+rVV10 is usually too narrow, so it needn't be nearer the real one than the gap without."], "caution": "Some of these results are doubtful; see the notes after them.", "structure": {"cell": {"a": 6.398, "c": 12.418}, "sites": [["Ag", "2a", 0, 0, 0], ["Ag", "2c", 0, 0.5, 0.25], ["In", "2b", 0, 0, 0.5], ["Ga", "2d", 0, 0.5, 0.75], ["Te", "8g", 0.2373, 0.2573, 0.8697]], "relaxed_in": "r²SCAN+rVV10", "starting_structure": "a calculated one from the Materials Project"}, "values": {"lines_allowed_by_symmetry": 15, "strongest_line_cm-1": null, "strongest_line_percent_of_area": null, "strongest_line_efficiency_1e-9_per_cm_per_sr": null, "total_efficiency_1e-9_per_cm_per_sr": null, "lines": [{"frequency_cm-1": 27, "symmetry": "E", "area_percent_of_strongest": null, "kinetic_energy_and_motion": "Ag 52%, Te 41%"}, {"frequency_cm-1": 47, "symmetry": "B", "area_percent_of_strongest": null, "kinetic_energy_and_motion": "Ag 38%, Te 34%, In 21%"}, {"frequency_cm-1": 54, "symmetry": "B", "area_percent_of_strongest": null, "kinetic_energy_and_motion": "Ag 59%, Te 29%"}, {"frequency_cm-1": 58, "symmetry": "E", "area_percent_of_strongest": null, "kinetic_energy_and_motion": "Te 44%, In 24%, Ag 18%"}, {"frequency_cm-1": 110, "symmetry": "E", "area_percent_of_strongest": null, "kinetic_energy_and_motion": "Ag 66%, Te 20%; stretches Ag–Te"}, {"frequency_cm-1": 122, "symmetry": "A", "area_percent_of_strongest": null, "kinetic_energy_and_motion": "Te 100%; stretches Ag–Te"}, {"frequency_cm-1": 124, "symmetry": "B", "area_percent_of_strongest": null, "kinetic_energy_and_motion": "Ag 40%, Te 40%; stretches Ag–Te"}, {"frequency_cm-1": 126, "symmetry": "A", "area_percent_of_strongest": null, "kinetic_energy_and_motion": "Te 100%"}, {"frequency_cm-1": 132, "symmetry": "B", "area_percent_of_strongest": null, "kinetic_energy_and_motion": "Te 54%, Ag 38%; stretches Ag–Te"}, {"frequency_cm-1": 137, "symmetry": "E", "area_percent_of_strongest": null, "kinetic_energy_and_motion": "Te 59%, Ag 40%; stretches Ag–Te"}, {"frequency_cm-1": 140, "symmetry": "A", "area_percent_of_strongest": null, "kinetic_energy_and_motion": "Te 100%"}, {"frequency_cm-1": 168, "symmetry": "E", "area_percent_of_strongest": null, "kinetic_energy_and_motion": "In 50%, Te 49%"}, {"frequency_cm-1": 173, "symmetry": "B", "area_percent_of_strongest": null, "kinetic_energy_and_motion": "Te 56%, In 43%"}, {"frequency_cm-1": 197, "symmetry": "B", "area_percent_of_strongest": null, "kinetic_energy_and_motion": "Ga 67%, Te 32%; stretches Ga–Te"}, {"frequency_cm-1": 199, "symmetry": "E", "area_percent_of_strongest": null, "kinetic_energy_and_motion": "Ga 69%, Te 31%; stretches Ga–Te"}], "optical_modes_by_where_symmetry_allows_them": {"Raman": "3A", "Raman and infrared": "6B + 6E"}, "mean_electronic_permittivity": 9.82}, "ground_state": {"method": "r²SCAN+rVV10", "program": "dft", "energy_above_hull_meV_per_atom": 2, "magnetic_order": "none"}, "notes_on_the_results": {"notes": ["In r²SCAN+rVV10 the least direct gap is only 0.69 eV, under our limit of 0.7 eV, below which a response of third order depends strongly on the gap, and may not be converged. So the lines' areas are unsettled, and nothing that rests on them counts as a value.", "Its lines under 50 cm⁻¹ aren't counted among the strongest, in the shares or in the efficiencies. They lie close to the laser's own line, and their areas go nearly as the inverse square of an unsure frequency. As calculated, and in percent of the strongest line above 50 cm⁻¹, those areas are 9 at 27 and 2 at 47 cm⁻¹.", "By the unsettled areas, the line of largest area above 50 cm⁻¹, at 126 cm⁻¹ and of symmetry A, has an efficiency of 19326 × 10⁻⁹ per cm and steradian, and 72% of the area of all the transverse lines above 50 cm⁻¹. Together, they have 27009 × 10⁻⁹ per cm and steradian.", "In the vibration at 126 cm⁻¹, with the largest move of an atom taken as 0.1 Å, the first-order changes of length include +0.04 Å for Ga–Te (2.63 Å long), −0.06 to −0.05 Å for Ag–Te (2.76 to 2.78 Å long) and +0.07 Å for In–Te (2.80 Å long).", "With a least direct gap of only 0.69 eV in r²SCAN+rVV10, the Raman strengths are rough, and in our test a gap of 1.2 eV gave ZnO the wrong strongest line. They grow fast as a gap narrows, so any error in the gap shows in them, and a laser of 2.33 eV that is near the real gap, or above it, gives other strengths, by resonance.", "Polar modes are given at their transverse frequencies, with only the Raman area that is scattered within about 15 cm⁻¹ of those. Their longitudinal and oblique waves scatter at other frequencies, up to 208 cm⁻¹, and are left out of the lines, the total and the shares."]}, "run_times": {"this_property": ["r²SCAN+rVV10 finite-difference Γ-point phonons with their ground state (8 atoms, 144 k-points): 2.3 min on 16 vCPUs (AMD EPYC).", "r²SCAN DFPT permittivity and Born charges with their ground state (8 atoms, 144 k-points, further k-points of its own for the field's response): 73 s on 16 vCPUs (AMD EPYC).", "r²SCAN DFPT Raman tensors and χ⁽²⁾ with their ground state (8 atoms, 4×4×4 k-mesh, 7×7×7 k-mesh for the density and further k-points of its own for the field's response): 24 min on 16 vCPUs (AMD EPYC).", "Together these used 7.2 vCPU-hours."]}}